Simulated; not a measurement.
{"reaction": "BH3 + NH3 → BH2(NH2) + H2", "what": "Exchange of H in borane with NH3, in the gas", "ligands": {"NH2": "amido"}, "about": "Each species is calculated as one uncharged molecule in vacuum, in its lowest form found, whatever its form in a real solid, liquid or vapour. Molecules are chosen to fill series, and some have never been made.", "series": ["Exchange of H in MH3 with NH3, in the gas", "Exchange of X in BX3 with NH3, in the gas", "Exchange of H in BH3 with a co-reactant, in the gas"], "method": {"program": "The DFT code, in Gaussian basis sets, with all electrons and scalar relativity (X2C).", "structures": "Shapes, conformers and spins were searched with the learned potential OrbMol-v2. The lowest few of each spin were then relaxed in PBE0-D3(BJ), which also gave the harmonic vibrations. That used x2c-TZVPPall on C and H, and the energies' basis on other atoms.", "energies": "Single points on those structures, each with a search for lower electronic states, in x2c-TZVPPall (quadruple zeta from K on) with added diffuse functions, and with no counterpoise correction. Open shells are unrestricted, and so is a singlet where that lowers it. Each species has the spin that is lowest in ωB97M-V, which is the main method. ωB97M(2) is a double hybrid.", "CCSD(T)": "On restricted Hartree–Fock orbitals, in x2c-TZVPPall, plus MP2's change on going to x2c-QZVPPall with added diffuse functions. Hf to Hg instead have cc-pwCVTZ-PP and cc-pwCVQZ-PP, with core potentials. The valence is correlated, with any shells just under it, and the rest is frozen. It isn't extrapolated to a complete basis.", "thermal_terms": "An ideal gas at 1 bar, of rigid rotors with PBE0-D3(BJ)'s unscaled harmonic vibrations. The entropy of modes under about 100 cm⁻¹ is damped by Grimme's formula. Only one conformer counts, so entropies and free energies of floppy molecules are rough. All the methods share these terms, and the spin–orbit shift.", "charges_and_bond_orders": "Intrinsic charges and spin populations come from the DFT code's own form of intrinsic atomic orbitals, and bond orders are Wiberg–Mayer indices in similar orbitals.", "spin_orbit_coupling": "Only degenerate radicals' first-order lowering is counted, from their PBE0 orbitals, or for a free atom from the DFT code's built-in PBE atom."}, "check_against_measurements": "This reaction counts as unchecked, as the check had too few cases like it. On 30 measured exchange enthalpies (nearly all the mean, per ligand, of replacing all of a centre's halides, methyls or hydrides with HF or water), ωB97M-V is off by a mean of 5 kJ/mol (11%), and passes the marks that were set beforehand.", "check_of_the_search": "Of 139 random reactions that were searched again, with 2.5 times the effort and other random starts, 0 of 263 species and 2 of 32 saddles came out over 4 kJ/mol lower. The largest fall in a barrier was 41 kJ/mol (13%). The reaction enthalpies moved by a mean of 0.1 kJ/mol (0.04%). That leaves out 1 whose repeat hadn't ended.", "products_less_reactants": {"enthalpy_at_298_K_kJ_per_mol": {"ωB97M-V": -139.0, "PBE0-D3(BJ)": -140.4, "r²SCAN-D4": -145.2, "ωB97M(2)": -138.7, "CCSD(T)": -136.3}, "agreement": "The 5 values agree on its sign. They span 9 kJ/mol, or 6% of ωB97M-V's.", "its_parts_kJ_per_mol": {"ωB97M-V electronic energy": -131.9, "spin–orbit shift": 0.0, "PBE0-D3(BJ) zero-point energy": -6.6, "heating to 298 K": -0.4}, "PBE0-D3(BJ)_entropy_at_298_K_J_per_mol_K": -22, "ωB97M-V_Gibbs_energy_at_1_bar_kJ_per_mol": {"298 K": -132, "500 K": -128, "700 K": -125}, "D3(BJ)_dispersion's_part_of_PBE0's_value_kJ_per_mol": -1.5}, "barrier": {"path": "One step, in the reactant's spin, in which one molecule of the co-reactant binds to the centre, and passes a hydrogen to the leaving ligand's donor atom. No other mechanism was searched, and one may be faster. Any complex of the two reactants isn't calculated here. Where a Lewis acid meets a base such as NH3 or H2O, the barrier from their complex can be higher by 100 kJ/mol or more.", "search": "It's the lowest found in 16 tries with the learned potential OrbMol-v2, refined in PBE0-D3(BJ). It was followed downhill to both sides in PBE0-D3(BJ) too.", "check_against_measurements": "This kind of step is unchecked, as the check had no such case. A check on 9 measured activation energies (of β-hydride elimination from alkyls of B, Al and Ga, and of the decay of SiH4, Si2H6 and GeH4) missed its marks, as only 5 gave a saddle in PBE0. With ωB97M-V added for such saddles, 9 of the same cases give one, and ωB97M-V is off by a mean of 10 kJ/mol (6.3%), and most on Si2H6, whose saddle lies under its products. Its changes between like molecules are 83% off, and too few are clear for a verdict.", "from_the_separate_reactants_to_the_saddle_without_tunnelling": {"enthalpy_at_298_K_kJ_per_mol": {"ωB97M-V": 28.6, "PBE0-D3(BJ)": 6.1, "r²SCAN-D4": 8.2, "ωB97M(2)": 32.9, "CCSD(T)": 38.2}, "agreement": "The 5 values agree on its sign. They span 32 kJ/mol, or 112% of ωB97M-V's.", "its_parts_kJ_per_mol": {"ωB97M-V electronic energy": 29.0, "spin–orbit shift": 0.0, "PBE0-D3(BJ) zero-point energy": 7.6, "heating to 298 K": -8.0}, "PBE0-D3(BJ)_entropy_at_298_K_J_per_mol_K": -135, "ωB97M-V_Gibbs_energy_at_1_bar_kJ_per_mol": {"298 K": 69, "500 K": 97, "700 K": 125}, "D3(BJ)_dispersion's_part_of_PBE0's_value_kJ_per_mol": -4.0}, "saddle_in_PBE0-D3(BJ)": {"imaginary_wavenumber_cm⁻¹": 1352, "breaking": [{"bond": "N–H", "length_Å": 1.381, "order": 0.28}, {"bond": "B–H", "length_Å": 1.357, "order": 0.56}], "forming": [{"bond": "H–H", "length_Å": 0.992, "order": 0.27}, {"bond": "B–N", "length_Å": 1.571, "order": 0.83}], "moving_hydrogen's_intrinsic_charge_e": 0.33, "centre's_intrinsic_charge_e": -0.26, "atoms_Å": "B 0.000 0.000 0.000; H 0.636 -0.572 -0.837; H 0.678 1.167 0.141; H -0.023 -0.426 1.118; N -1.364 0.594 -0.504; H -0.245 1.336 -0.182; H -1.618 0.427 -1.462; H -2.151 0.545 0.118"}}, "rates": {"method": "Transition-state theory for this one path, with no tunnelling or recrossing, for a free precursor molecule in 100 Pa of the co-reactant. It's capped where the step or its reverse would outrun the collisions of hard spheres 5 Å across. Where the two bind by over about 90 kJ/mol, most of the precursor can be held as their complex, and reacts more slowly than this. It's the forward rate alone, in the high-pressure limit, so a small molecule at a reactor's pressure can be far slower, and a surface far faster. The rates aren't checked against measurements, and an error of 10 kJ/mol changes one 8-fold at 300 °C. The methods share their entropies, whose error can be tenfold too, and isn't in the spread.", "200 °C": {"log10_of_the_rate_per_s": {"ωB97M-V": -0.3, "PBE0-D3(BJ)": 2.2, "r²SCAN-D4": 2.0, "ωB97M(2)": -0.8, "CCSD(T)": -1.3}, "spread_across_methods_in_powers_of_ten": 3.5, "in_ωB97M-V": {"set_by": "the saddle", "ΔH_kJ_per_mol": 27, "log10_of_the_prefactor_of_exp(−ΔH/RT)_per_s": 2.7}}, "300 °C": {"log10_of_the_rate_per_s": {"ωB97M-V": 0.3, "PBE0-D3(BJ)": 2.4, "r²SCAN-D4": 2.2, "ωB97M(2)": -0.1, "CCSD(T)": -0.5}, "spread_across_methods_in_powers_of_ten": 2.9, "in_ωB97M-V": {"set_by": "the saddle", "ΔH_kJ_per_mol": 27, "log10_of_the_prefactor_of_exp(−ΔH/RT)_per_s": 2.8}}, "400 °C": {"log10_of_the_rate_per_s": {"ωB97M-V": 0.8, "PBE0-D3(BJ)": 2.5, "r²SCAN-D4": 2.3, "ωB97M(2)": 0.4, "CCSD(T)": 0.0}, "spread_across_methods_in_powers_of_ten": 2.5, "in_ωB97M-V": {"set_by": "the saddle", "ΔH_kJ_per_mol": 27, "log10_of_the_prefactor_of_exp(−ΔH/RT)_per_s": 2.9}}}, "species": [{"species": "BH3", "name": "borane", "formula": "H3B", "spin": "singlet", "starts_relaxed": {"by the learned potential": 16, "by DFT, until clearly higher": 3}, "in_PBE0-D3(BJ)": {"bonds_to_the_centre": [{"ligand": "H", "count": 3, "distances_Å": {"B–H": 1.193}, "bond_order": 1.0, "relaxed_force_constant_N_per_m": 381, "ligand's_intrinsic_charge_e": 0.03}], "angles_degrees": {"H–B–H": [120]}, "centre's_charge_e": {"intrinsic": -0.08, "Bader": 1.89}, "dipole_moment_D": 0.0, "highest_filled_level_eV": -9.92, "orbital_gap_eV": 7.94, "zero_point_energy_kJ_per_mol": 68.6, "entropy_at_298_K_J_per_mol_K": 188, "strongest_harmonic_infrared_bands_[cm⁻¹,km/mol]": [[1148, 78], [1192, 23], [2695, 246]], "atoms_Å": "B 0.000 0.000 0.000; H 0.316 -0.720 -0.897; H -0.012 1.182 -0.160; H -0.305 -0.462 1.056"}}, {"species": "NH3", "name": "ammonia", "formula": "H3N", "smiles": "N", "spin": "singlet"}, {"species": "BH2(NH2)", "name": "aminoborane", "formula": "H4BN", "spin": "singlet", "starts_relaxed": {"by the learned potential": 24, "by DFT, until clearly higher": 3}, "in_PBE0-D3(BJ)": {"bonds_to_the_centre": [{"ligand": "H", "count": 2, "distances_Å": {"B–H": 1.196}, "bond_order": 0.98, "relaxed_force_constant_N_per_m": 371, "ligand's_intrinsic_charge_e": 0.01}, {"ligand": "NH2", "count": 1, "distances_Å": {"B–N": 1.385}, "bond_order": 1.49, "relaxed_force_constant_N_per_m": 692, "ligand's_intrinsic_charge_e": -0.03}], "angles_degrees": {"H–B–H": [122], "H–B–N": [119]}, "centre's_charge_e": {"intrinsic": 0.01, "Bader": 2.0}, "dipole_moment_D": 1.91, "highest_filled_level_eV": -8.71, "orbital_gap_eV": 8.51, "zero_point_energy_kJ_per_mol": 126.3, "entropy_at_298_K_J_per_mol_K": 228, "strongest_harmonic_infrared_bands_[cm⁻¹,km/mol]": [[624, 175], [1370, 58], [1644, 79], [2576, 96], [2658, 158]], "atoms_Å": "B 0.000 0.000 0.000; H -0.221 0.830 -0.833; H 0.956 -0.716 -0.055; N -0.879 -0.136 1.062; H -1.702 0.431 1.172; H -0.756 -0.810 1.797"}}, {"species": "H2", "name": "hydrogen", "formula": "H2", "smiles": "[H][H]", "spin": "singlet"}], "run_times": ["search over shapes, conformers and spins, with the learned potential OrbMol-v2, 4 runs (2 to 6 atoms): 10 to 17 s each on 4 vCPUs (AMD EPYC, Intel Xeon).", "PBE0-D3(BJ) relaxations and vibrations, in the DFT code, 4 runs (2 to 6 atoms): 3 to 31 s each on 4 vCPUs (AMD EPYC).", "single points in four functionals, with PBE0's charges and bond orders, in the DFT code, 5 runs (2 to 8 atoms): 10 to 34 s each on 4 vCPUs (AMD EPYC).", "CCSD(T) in a triple-zeta basis, and MP2 in a quadruple-zeta one, in the DFT code, 5 runs (2 to 8 atoms): 3 to 16 s each on 4 vCPUs (AMD EPYC).", "search for the saddle point, with the learned potential OrbMol-v2 (8 atoms): 63 s on 4 vCPUs (AMD EPYC).", "PBE0-D3(BJ) saddle search and vibrations, in the DFT code (8 atoms): 56 s on 4 vCPUs (AMD EPYC)."]}